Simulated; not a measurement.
{"formula": "NiPd6Au2", "space_group": "Fmmm", "property": "relaxed structure and formation energy", "method": {"name": "r²SCAN", "program": "dft", "known_error": "On magnetic metals in our tests, it missed measured formation enthalpies by 0.08 eV per atom and volumes by 2% on average. Its competing phases and elements may have used any of our builds. Put on one zero, their energies agreed within 0.13 meV per atom in nine of ten, but about one magnetic run in fifty ended in another state."}, "notes": ["A learned potential took the relaxation's first steps, and DFT finished it. No distortion of lower symmetry was looked for, except any that an order of spins or orbitals brings, so the crystal may be unstable against one.", "The values with spin–orbit coupling rest on a further run, with no atom moved and the spins started along c. All the others leave it out.", "The hull is built from a list of measured and predicted phases of these elements, in the same method. Most of those were relaxed by a learned potential and then loosely by DFT, which in a few left the potential's cell as it was.", "In our tests the cohesive energies of 22 transition metals missed by 0.4 eV per atom on average, and a compound carries its elements' errors in proportion.", "The states at the Fermi level are averaged over about 0.1 eV.", "A label such as Pd1 counts that element's sites, in the structure's order.", "The formation energy is relative to ferromagnetic fcc Ni, fcc Pd (ferromagnetic in r²SCAN, unlike the real metal; the moments lower that metal by about 10 meV per Pd atom) and fcc Au.", "Our list of phases has no other structure of this formula, so none was compared.", "r²SCAN can give a metal moments that are too large, or that the real one lacks, and can choose the wrong order."], "caution": "Some of these results are doubtful; see the notes after them.", "values": {"formation_energy_eV_per_atom": -0.026, "energy_above_hull_meV_per_atom": 33, "cohesive_energy_eV_per_atom": 4.04, "band_gap_eV": 0.0, "states_at_fermi_level_per_eV_per_atom": 0.82, "unenhanced_sommerfeld_coefficient_mJ_per_K2_per_mol_of_atoms": 1.93, "density_g_per_cm3": 13.28, "volume_Å3_per_atom": 15.15, "magnetic_order": "ferromagnetic", "kind_of_order_is_decided_in_this_method": false, "net_moment_μB_per_formula_unit": 2.27, "formation_energy_with_spin_orbit_eV_per_atom": -0.033, "band_gap_with_spin_orbit_eV": 0.0, "states_at_fermi_level_with_spin_orbit_per_eV_per_atom": 0.84, "dimensions_of_bonding": 3, "is_polar": false, "nearest_neighbours_Å": {"Ni–Au": 2.74, "Pd–Au": 2.74, "Pd–Pd": 2.75}, "neighbours": {"Ni": "4 Au at 2.74 Å and 8 Pd (4 at 2.76 and 4 at 2.77 Å) [cuboctahedron]", "Pd1": "2 Au at 2.74 Å, 8 Pd (4 at 2.75, 2 at 2.76 and 2 at 2.79 Å) and 2 Ni at 2.77 Å [cuboctahedron]", "Pd2": "8 Pd at 2.75 to 2.82 Å, 1 Ni at 2.76 Å and 3 Au (2 at 2.78 and 1 at 2.84 Å) [cuboctahedron]", "Au": "8 Pd (2 at 2.74, 4 at 2.78 and 2 at 2.84 Å), 2 Ni at 2.74 Å and 2 Au at 2.85 Å [cuboctahedron]"}, "shortest_distances_of_other_pairs_Å": {"Ni–Ni": 3.92}, "lowest_mixture_of_other_formulas": [{"formula": "NiPd3", "space_group": "P4/mmm", "share_of_atoms": 0.444, "formation_energy_eV_per_atom": -0.023, "structure_is_by_analogy": true}, {"formula": "PdAu", "space_group": "I4_1/amd", "share_of_atoms": 0.333, "formation_energy_eV_per_atom": -0.111, "structure_is_from": "our own calculations"}, {"formula": "Pd3Au", "space_group": "Pm-3m", "share_of_atoms": 0.222, "formation_energy_eV_per_atom": -0.055, "structure_is_from": "the Materials Project"}], "energy_above_that_mixture_meV_per_atom": 33}, "structure": {"cell": {"a": 3.92, "b": 11.791, "c": 11.802}, "sites": [["Ni", "4a", 0, 0, 0], ["Pd", "8i", 0, 0, 0.3343], ["Pd", "16m", 0, 0.164, 0.167], ["Au", "8h", 0, 0.3376, 0]], "relaxed_in": "r²SCAN", "before_relaxation": {"source": "a calculated one from the Alexandria database", "space_group": "Fmmm", "cell": {"a": 3.953, "b": 11.904, "c": 11.947}, "sites": [["Ni", "4a", 0, 0, 0], ["Pd", "8i", 0, 0, 0.3343], ["Pd", "16m", 0, 0.1643, 0.1672], ["Au", "8h", 0, 0.3382, 0]]}}, "notes_on_the_results": {"notes": ["Opposed spins lay about as low or lower in the rougher runs, and that order may not have been relaxed in the structure by which parallel spins then gained, so the kind of order isn't decided.", "A distortion to a lower symmetry strains the crystal by up to 0.3% and shifts atoms by up to 0.01 Å, which is averaged out in the structure that is given."]}, "run_times": {"relaxation_and_ground_state": ["The learned potential PET-OMat, first guess at the structure, which DFT may not use (9 atoms): 9 s on 4 vCPUs (AMD EPYC).", "r²SCAN single point, 6 runs (9 atoms, spin-polarised): from 57 s (81 k-points) to 92 s (320 k-points, light settings) on 4 vCPUs (Intel Xeon), summing to 7.5 min.", "r²SCAN single point, 4 runs (spin-polarised): from 27 s (18 atoms, 160 k-points, light settings) to 48 s (18 atoms, 135 k-points, light settings) on 16 vCPUs, summing to 2.4 min.", "r²SCAN relaxation (9 atoms, 375 k-points, spin-polarised, 6 steps): 3.3 min on 16 vCPUs (Intel Xeon).", "r²SCAN single point (9 atoms, 225 k-points, light settings): 12 s on 4 vCPUs (Intel Xeon).", "r²SCAN single point, 5 runs (spin-polarised): from 21 s (18 atoms, 180 k-points, light settings) to 3.6 min (9 atoms, 726 k-points) on 16 vCPUs, summing to 10 min.", "r²SCAN relaxation, 3 runs (18 atoms, spin-polarised): from 87 s (144 k-points, 7 steps) to 8.8 min (384 k-points, 10 steps) on 16 vCPUs, summing to 13 min.", "r²SCAN single point with band energies, 2 runs (9 atoms, 726 k-points, bands at 394 k-points, spin-polarised): 72 to 92 s each on 16 vCPUs.", "r²SCAN single point with density of states (9 atoms, 144 k-points, 1,152-point k-mesh for the density of states, spin-polarised): 20 s on 16 vCPUs (AMD EPYC).", "r²SCAN+SOC single point with density of states (9 atoms, 144 k-points, 1,152-point k-mesh for the density of states): 4.8 min on 16 vCPUs (Intel Xeon).", "Together these used 10 vCPU-hours."]}}